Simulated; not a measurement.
{"formula": "Mn2Co21B6", "space_group": "Fm-3m", "property": "phonon spectrum", "method": {"name": "harmonic phonons by finite displacements in r²SCAN", "program": "The DFT code for the forces and phonopy 4.13 for the interpolation, with our own scripts for the force constants and sums", "known_error": "In our tests on crystals that r²SCAN makes magnetic metals, the highest optical frequency at Γ, without any longitudinal shift, was typically 4% from the measured one and at worst 19% (12 crystals), but it gave a stable ferromagnet (hcp Co) a large imaginary mode in two programs."}, "notes": ["The force constants are from frozen waves at 3 distinct wavevectors, on a superlattice that is at least 14 Å across.", "The electrons are smeared by 0.15 eV, which weakens any anomaly that comes from the Fermi surface.", "The sums over the modes are given whether or not the crystal survives to each temperature, and leave out anharmonicity, thermal expansion, the electrons' part and the spins' part.", "The k-points can move a metal's low modes far: in our tests a denser mesh raised one by half in one metal, and made a large imaginary one real in another.", "An instability that the Fermi surface causes between the calculated wavevectors could be missed, as could a weak one to a uniform strain.", "The Debye temperature is that of a Debye spectrum with the same mean frequency, and can lie far from the usual one, which rests on the sound waves.", "The dispersion's lines are in the reciprocal axes of the conventional cell, and run from Γ up to the wave that doubles the primitive cell. A point with * is interpolated, which is least sure for the lowest branches, and can make a real mode imaginary.", "The remaining notes are on the crystal's structure and ground state.", "r²SCAN puts the magnetic metals Cr, Fe and Co too low in energy beside many of their compounds, so one that has been made can seem unstable, most of all where that element is among its competing phases.", "r²SCAN can give a metal moments that are too large, or that the real one lacks, and can choose the wrong order."], "caution": "Some of these results are doubtful; see the notes after them.", "values": {"has_imaginary_modes": false, "highest_frequency_cm-1": 571, "optical_frequencies_at_gamma_cm-1": [108, 108, 108, 120, 120, 120, 121, 121, 121, 143, 143, 156, 165, 165, 165, 165, 165, 165, 172, 172, 184, 184, 184, 188, 188, 188, 190, 190, 190, 204, 207, 207, 207, 216, 217, 217, 217, 220, 220, 220, 228, 228, 228, 230, 230, 233, 256, 256, 256, 259, 259, 259, 263, 263, 264, 264, 264, 275, 279, 279, 279, 285, 285, 285, 293, 293, 430, 430, 430, 439, 491, 491, 523, 523, 523, 550, 550, 550, 568, 568, 568, 568, 568, 568], "frequencies_at_zone_boundary_cm-1": {"X": [75, 99, 99, 102, 102, 111, 120, 120, 134, 134, 136, 136, 138, 138, 146, 148, 148, 149, 163, 164, 165, 172, 180, 181, 182, 182, 194, 197, 197, 201, 201, 201, 202, 202, 203, 204, 207, 207, 210, 210, 210, 220, 220, 222, 227, 228, 235, 235, 238, 242, 243, 243, 250, 251, 257, 257, 266, 267, 267, 271, 271, 271, 277, 282, 282, 288, 288, 293, 315, 430, 452, 452, 457, 479, 490, 523, 538, 539, 539, 542, 542, 561, 561, 563, 564, 571, 571], "L": [78, 78, 82, 84, 84, 113, 113, 124, 135, 136, 136, 142, 142, 147, 149, 149, 156, 160, 160, 162, 166, 169, 169, 180, 180, 186, 186, 193, 193, 194, 197, 200, 200, 201, 201, 208, 215, 217, 217, 217, 219, 219, 224, 226, 226, 228, 231, 231, 238, 238, 241, 250, 251, 255, 259, 259, 262, 264, 264, 269, 269, 272, 272, 273, 287, 298, 298, 298, 298, 440, 441, 448, 448, 486, 486, 528, 538, 538, 542, 543, 543, 563, 563, 565, 567, 567, 568]}, "dispersion_cm-1": {"(ζ, 0, 0)": {"ζ = 0": [0, 0, 0, 108, 108, 108, 120, 120, 120, 121, 121, 121, 143, 143, 156, 165, 165, 165, 165, 165, 165, 172, 172, 184, 184, 184, 188, 188, 188, 190, 190, 190, 204, 207, 207, 207, 216, 217, 217, 217, 220, 220, 220, 228, 228, 228, 230, 230, 233, 256, 256, 256, 259, 259, 259, 263, 263, 264, 264, 264, 275, 279, 279, 279, 285, 285, 285, 293, 293, 430, 430, 430, 439, 491, 491, 523, 523, 523, 550, 550, 550, 568, 568, 568, 568, 568, 568], "ζ = 1/2*": [56, 56, 93, 93, 104, 104, 117, 121, 121, 123, 131, 131, 142, 146, 147, 153, 153, 158, 158, 165, 167, 173, 177, 180, 180, 187, 190, 190, 191, 192, 202, 204, 204, 206, 206, 208, 214, 214, 214, 218, 218, 218, 221, 222, 226, 232, 232, 232, 235, 238, 251, 251, 253, 257, 257, 259, 259, 264, 264, 272, 275, 275, 275, 280, 286, 286, 289, 292, 306, 433, 441, 441, 445, 486, 491, 523, 530, 530, 544, 548, 548, 565, 565, 565, 566, 569, 569], "ζ = 1": [75, 99, 99, 102, 102, 111, 120, 120, 134, 134, 136, 136, 138, 138, 146, 148, 148, 149, 163, 164, 165, 172, 180, 181, 182, 182, 194, 197, 197, 201, 201, 201, 202, 202, 203, 204, 207, 207, 210, 210, 210, 220, 220, 222, 227, 228, 235, 235, 238, 242, 243, 243, 250, 251, 257, 257, 266, 267, 267, 271, 271, 271, 277, 282, 282, 288, 288, 293, 315, 430, 452, 452, 457, 479, 490, 523, 538, 539, 539, 542, 542, 561, 561, 563, 564, 571, 571]}, "(ζ, ζ, 0)": {"ζ = 0": [0, 0, 0, 108, 108, 108, 120, 120, 120, 121, 121, 121, 143, 143, 156, 165, 165, 165, 165, 165, 165, 172, 172, 184, 184, 184, 188, 188, 188, 190, 190, 190, 204, 207, 207, 207, 216, 217, 217, 217, 220, 220, 220, 228, 228, 228, 230, 230, 233, 256, 256, 256, 259, 259, 259, 263, 263, 264, 264, 264, 275, 279, 279, 279, 285, 285, 285, 293, 293, 430, 430, 430, 439, 491, 491, 523, 523, 523, 550, 550, 550, 568, 568, 568, 568, 568, 568], "ζ = 1/2*": [65, 75, 85, 101, 104, 110, 115, 122, 128, 130, 131, 132, 144, 144, 145, 152, 152, 153, 159, 163, 173, 174, 176, 181, 181, 183, 188, 194, 195, 196, 198, 199, 202, 203, 207, 208, 212, 213, 213, 216, 217, 219, 220, 225, 227, 228, 231, 233, 239, 241, 246, 247, 249, 251, 258, 260, 262, 264, 264, 266, 271, 274, 275, 278, 285, 286, 293, 303, 304, 435, 446, 447, 449, 486, 487, 529, 534, 534, 541, 545, 546, 563, 565, 565, 565, 566, 569], "ζ = 1": [75, 99, 99, 102, 102, 111, 120, 120, 134, 134, 136, 136, 138, 138, 146, 148, 148, 149, 163, 164, 165, 172, 180, 181, 182, 182, 194, 197, 197, 201, 201, 201, 202, 202, 203, 204, 207, 207, 210, 210, 210, 220, 220, 222, 227, 228, 235, 235, 238, 242, 243, 243, 250, 251, 257, 257, 266, 267, 267, 271, 271, 271, 277, 282, 282, 288, 288, 293, 315, 430, 452, 452, 457, 479, 490, 523, 538, 539, 539, 542, 542, 561, 561, 563, 564, 571, 571]}, "(ζ, ζ, ζ)": {"ζ = 0": [0, 0, 0, 108, 108, 108, 120, 120, 120, 121, 121, 121, 143, 143, 156, 165, 165, 165, 165, 165, 165, 172, 172, 184, 184, 184, 188, 188, 188, 190, 190, 190, 204, 207, 207, 207, 216, 217, 217, 217, 220, 220, 220, 228, 228, 228, 230, 230, 233, 256, 256, 256, 259, 259, 259, 263, 263, 264, 264, 264, 275, 279, 279, 279, 285, 285, 285, 293, 293, 430, 430, 430, 439, 491, 491, 523, 523, 523, 550, 550, 550, 568, 568, 568, 568, 568, 568], "ζ = 1/4*": [42, 42, 88, 99, 102, 102, 117, 117, 120, 122, 131, 131, 144, 144, 152, 152, 160, 161, 162, 162, 172, 173, 173, 179, 182, 182, 189, 190, 190, 197, 199, 199, 203, 203, 203, 210, 215, 215, 215, 218, 219, 219, 223, 228, 228, 228, 230, 230, 236, 245, 245, 252, 255, 260, 260, 260, 262, 262, 266, 266, 270, 275, 277, 277, 285, 291, 291, 297, 297, 433, 439, 439, 441, 489, 489, 525, 529, 529, 547, 548, 548, 566, 566, 566, 567, 567, 568], "ζ = 1/2": [78, 78, 82, 84, 84, 113, 113, 124, 135, 136, 136, 142, 142, 147, 149, 149, 156, 160, 160, 162, 166, 169, 169, 180, 180, 186, 186, 193, 193, 194, 197, 200, 200, 201, 201, 208, 215, 217, 217, 217, 219, 219, 224, 226, 226, 228, 231, 231, 238, 238, 241, 250, 251, 255, 259, 259, 262, 264, 264, 269, 269, 272, 272, 273, 287, 298, 298, 298, 298, 440, 441, 448, 448, 486, 486, 528, 538, 538, 542, 543, 543, 563, 563, 565, 567, 567, 568]}}, "density_of_states": {"bin_width_cm-1": 40, "percent_of_modes": [0, 2, 7, 13, 14, 21, 17, 6, 0, 0, 1, 3, 2, 7, 7]}, "mean_frequency_cm-1": 267, "mean_frequency_by_element_cm-1": {"Mn": 197, "Co": 211, "B": 485}, "debye_temperature_of_the_mean_frequency_K": 512, "widest_gap_cm-1": 115, "branch_groups": [{"branches": 69, "range_cm-1": [0, 315], "kinetic_energy_percent": {"Co": 88}}, {"branches": 4, "range_cm-1": [430, 457], "kinetic_energy_percent": {"B": 85, "Co": 15}}, {"branches": 2, "range_cm-1": [479, 491], "kinetic_energy_percent": {"B": 85, "Co": 15}}, {"branches": 6, "range_cm-1": [523, 550], "kinetic_energy_percent": {"B": 91}}, {"branches": 6, "range_cm-1": [560, 571], "kinetic_energy_percent": {"B": 90}}], "zero_point_energy_meV_per_atom": 49.6, "vibrational_free_energy_meV_per_atom": {"50 K": 49, "100 K": 48, "200 K": 36, "298 K": 16, "600 K": -86, "1000 K": -279}, "vibrational_entropy_J_per_K_mol_atoms": {"50 K": 1.1, "100 K": 5.7, "200 K": 15.9, "298 K": 23.9, "600 K": 39.9, "1000 K": 52.3}, "isochoric_heat_capacity_J_per_K_mol_atoms": {"50 K": 3.2, "100 K": 10.7, "200 K": 18.3, "298 K": 21.3, "600 K": 23.9, "1000 K": 24.6}, "isochoric_specific_heat_at_298_K_J_per_g_K": 0.438, "mean_on_site_force_constant_N_per_m": {"Mn": 140, "Co": 177, "B": 158}, "rms_displacement_along_one_axis_at_298_K_Å": {"Mn": 0.078, "Co": 0.069, "B": 0.079}, "rms_displacement_along_one_axis_at_0_K_Å": {"Mn": 0.043, "Co": 0.04, "B": 0.06}}, "structure": {"cell": {"a": 10.414}, "sites": [["Mn", "8c", 0.25, 0.25, 0.25], ["Co", "4a", 0, 0, 0], ["Co", "32f", 0.3832, 0.3832, 0.3832], ["Co", "48h", 0, 0.1716, 0.1716], ["B", "24e", 0.2727, 0, 0]], "relaxed_in": "r²SCAN", "starting_structure": "a calculated one from the Materials Project"}, "ground_state": {"method": "r²SCAN", "program": "dft", "energy_above_hull_meV_per_atom": 44, "magnetic_order": "ferromagnetic"}, "notes_on_the_results": {"notes": ["Those differ slightly, which adds to the error of any difference between the runs, and can by itself fail a check.", "The zone's boundary is listed only where a wave doubles the cell. The softest mode there has 65% of its kinetic energy on Co and 35% on Mn. Mn moves furthest.", "The forces are those of its calculated ferromagnetic order at 0 K."]}, "run_times": {"this_property": ["r²SCAN single point (29 atoms, 8×8×8 k-mesh, spin-polarised): 42 s on 16 vCPUs (AMD EPYC).", "r²SCAN single point, 12 runs (58 atoms, 256 k-points, spin-polarised): 12 to 25 min each on 32 vCPUs, summing to 3.5 h.", "r²SCAN single point, 6 runs (29 atoms, 8×8×8 k-mesh, spin-polarised): 79 to 93 min each on 16 vCPUs (AMD EPYC), summing to 8.6 h.", "r²SCAN single point, 7 runs (58 atoms, 256 k-points, spin-polarised): 2.5 to 3.2 h each on 32 vCPUs, summing to 19 h.", "phonopy, phonon spectrum and thermal properties from given force constants (29 atoms): 2 s on 4 vCPUs (AMD EPYC).", "phonopy, phonon density of states from given force constants (29 atoms): 2 s on 4 vCPUs (AMD EPYC).", "phonopy, phonon dispersion from given force constants (29 atoms): 1 s on 4 vCPUs (AMD EPYC).", "Together these used 860 vCPU-hours."]}}